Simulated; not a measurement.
{"formula": "SrGa2As2", "space_group": "P2/m", "property": "spin–orbit splittings at the band edges", "method": {"name": "r²SCAN with spin–orbit coupling", "program": "dft", "known_error": "In our tests on 11 semiconductors with no atom heavier than tellurium, r²SCAN's split-off energies were typically 5% under the measured ones (in Carrier and Wei, arXiv:cond-mat/0403409), while its gaps are usually too narrow, and its spin splittings have had only one test against measurement (Sakano et al., arXiv:1205.3005)."}, "notes": ["The bands, and so the gap, were made self-consistent with spin–orbit coupling, with no atom moved.", "The crystal has an inversion, which with time reversal keeps every level twofold, so no band's spins are split.", "Coordinates of k are in the reciprocal axes of the conventional cell."], "structure": {"cell": {"a": 9.621, "b": 4.056, "c": 12.559, "beta": 95.84}, "sites": [["Sr", "1a", 0, 0, 0], ["Sr", "1g", 0.5, 0, 0.5], ["Sr", "2n", 0.2011, 0.5, 0.2758], ["Ga", "2m", 0.1077, 0, 0.5633], ["Ga", "2m", 0.4, 0, 0.0533], ["Ga", "2n", 0.196, 0.5, 0.8238], ["Ga", "2n", 0.3932, 0.5, 0.7198], ["As", "2m", 0.0522, 0, 0.7576], ["As", "2m", 0.4504, 0, 0.2536], ["As", "2n", 0.244, 0.5, 0.0236], ["As", "2n", 0.2594, 0.5, 0.5343]], "relaxed_in": "r²SCAN", "starting_structure": "a calculated one from the Materials Project"}, "values": {"r²SCAN_gap_without_the_coupling_eV": 0.59, "r²SCAN_gap_with_the_coupling_eV": 0.58, "valence_top_at": "zone-boundary point k = (0.5, 0, −0.5)", "conduction_bottom_at": "zone-boundary point k = (0.5, 0, −0.5)", "valence_spin_splitting_meV": 0, "valence_spin_splitting_coefficient_α_eV_Å": 0, "conduction_spin_splitting_meV": 0, "conduction_spin_splitting_coefficient_α_eV_Å": 0}, "ground_state": {"method": "r²SCAN", "program": "dft", "energy_above_hull_meV_per_atom": 0, "magnetic_order": "none"}, "notes_on_the_results": {"notes": ["Without the coupling, neither edge is a threefold level that lies clear of the other bands, so no split-off energy is given.", "The remaining notes are on the crystal's structure and ground state.", "At its size, the gap in r²SCAN is typically 20 to 40% too narrow, by our tests, and can be under half the real one."]}, "run_times": {"this_property": ["r²SCAN+SOC single point with band energies (20 atoms, 36 k-points, with a search for the band edges over many further k-points): 51 s on 16 vCPUs (AMD EPYC)."]}}